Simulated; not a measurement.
{"material": "amorphous SiO₂/largely crystalline HfO₂ with an oxide layer of Ho", "family": "dipole layers between amorphous silica and largely crystalline hafnia", "design": {"dopant": "Ho", "codopant": null, "share": 50}, "added_cations_1e14_per_cm2": {"Ho": 7.26}, "method": "Learned potentials made this structure. NEP89 quenched the two films, and PET-MAD relaxed them, and then, with every mass set to 25 u, melted the middle of the stack at 5000 K, held it at 3200 K for 4.5 ps, cooled it to 1400 K in 9 ps and then to 100 K, and relaxed it. r²SCAN in our DFT code at 500 eV (PAW, Γ point, dipole correction) then relaxed it for up to 12 steps, towards 0.12 eV/Å. Atoms tagged 0 stayed where the potentials put them, and those tagged 2 moved as one body. The undoped stacks' and crystalline oxides' values were calculated beforehand in our DFT code, with the same PAW files. A threshold shift is the vacuum step of a blank, which is the same stack with a layer of HfO₂, less this stack's. The learned potential is poor for open 4f shells, so it melted Y in place of Ho, and only the DFT relaxation tells the two apart. There Ho is trivalent, with its 4f electrons held in the core, so their levels are left out of the gap.", "check_against_measurements": {"summary": "This method missed its check against measured shifts twice. At first, against the stack with no layer, only three of La, Al, Y, Mg and Sc had the right sign, where four were asked. The blank was brought in after that, and Ti, Ta, Sr and three lanthanides were tried, the last with Y standing in for them in the melt. Differences between layers were then 0.32 V off (root mean square), where 0.25 was allowed and predicting no change gives 0.44. Against the blank, ten of the 11 shifts were too negative, and two of the three measured as positive weren't reproduced. The most negative shift was about twice the largest reported for it, and for the four new elements with negative measured shifts, differences were no better than predicting none. So the check supports a large change's direction, and not its size. Most measured doses are unknown, and two values are inferred from abstracts. The other elements, and the gap, thickness and energy, are unchecked.", "properties": {"threshold shift": {"bar": "missed, with differences between layers 0.32 V off, where 0.25 was allowed and predicting no change gives 0.44, and two of three measured positive shifts not reproduced", "least_change_taken_as_resolved": "0.75 V"}}}, "limits": "There is no silicon channel, gate metal or fixed charge, and the layer was put at the interface by hand. The potentials have no explicit long-range electrostatics. PET-MAD's energies favour large dipoles more than r²SCAN's do, so it probably exaggerates differences between layers. The slab's free faces can set its gap. The melt's height is fixed by an assumed volume for each oxide, which the added thickness mostly repeats.", "caution": "Some of these results are doubtful; see the notes after them.", "zero_of_the_shifts": "The blank only adds HfO₂ to HfO₂, which should shift nothing, yet its vacuum step lies 0.26 ± 0.05 V from that of the stack with no layer, for an unknown cause. So the zero of these shifts is unsure by about that much, and those from the blank were mostly more negative than the measured ones.", "cells": 128, "threshold_shift_V": {"mean": -0.288, "standard_error": 0.065}, "added_thickness_angstrom": {"mean": 2.472, "standard_error": 0.023}, "slab_gap_r2SCAN_plus_HSE06_opening_eV": {"mean": 4.999, "standard_error": 0.045}, "energy_per_cation_from_crystalline_oxide_eV": {"mean": -0.033, "standard_error": 0.029}, "single_cells_shifts_V": [-0.09, -0.25, 1.42, -1.43, -0.99, 0.06, -0.9, 0.28, 0.21, 0.55, -1.01, 0.64, -0.43, -0.07, 0.15, -0.08, 0.08, -1.7, -0.79, -0.46, -1.87, -0.13, -2.12, -0.9, -0.6, 1.31, -0.73, 0.28, 0.06, -1.01, -0.72, -0.91, -0.07, 0.16, -0.35, -1.06, -0.24, -0.2, 0.64, -1.3, -0.32, -0.06, -0.43, 0.23, -1.21, -0.27, 0.1, 0.61, -0.2, -1.67, -1.84, -0.77, -0.15, -0.66, 1.02, 1.05, 0.66, -0.75, -0.04, -0.09, 0.17, -0.29, -0.42, 0.02, -0.94, -0.41, 0.27, -0.18, 0.13, -0.07, 0.69, 1.78, 0.23, -0.05, -0.55, -0.94, 0.05, -0.39, -1.5, -1.1, -0.05, 0.25, -1.81, -0.41, -0.44, -0.93, -0.3, 0.14, -1.33, -1.15, 1.75, 0.43, 0.04, -0.68, 0.38, 0.25, -0.96, -0.29, -0.25, -0.74, -0.64, -1.24, -0.37, -1.05, 0.82, -0.73, -0.7, 0.16, -0.57, 0.22, -0.44, 0.1, -0.3, -0.12, 0.77, -0.62, 0.08, 0.38, -1.03, -0.27, 0.52, -1.06, 0.83, -1.6, -0.38, -0.36, -0.79, 0.53], "report": "Means over 128 cells, each ± its standard error. Learned potentials melted, quenched and relaxed them, and r²SCAN relaxed their middles further.\nThreshold shift from the blank: −0.29 ± 0.06 V. Single cells scatter by 0.73 V, with quartiles of −0.75, −0.27 and +0.15 V.\nThat is a dipole of −0.11 ± 0.02 D for each added cation, counted positive where the hafnia's side is positive.\nFrom the stack with no layer, the shift would be −0.02 ± 0.07 V. The check against measurements didn't settle which zero is better.\nFormal ionic charges on the same atoms, with no electronic screening, would give +0.16 ± 0.29 V from the blank.\nIn 4 of the cells, HSE06 at fixed atoms moves the shift by +0.01 ± 0.04 V. That isn't included.\nNo measured shift was compared for Ho.\nHo: effective coordination number 5.2, with Ho–O bonds of 2.24 Å. Of its oxygens, 46% also bind Si and 59% Hf. Its depths have a standard deviation of 1.9 Å.\nAgainst the stack with no layer, Si–O–Si bridges change by −2.6 ± 0.2 a cell, and oxygens on just one Si by +5.3 ± 0.4. Against the blank, whose HfO₂ itself opens about two bridges, they change by −0.6 ± 0.2 and +1.2 ± 0.4.\nThickness added to the stack with no layer: +2.47 ± 0.02 Å. The melt was held 2.68 Å taller, by an assumed 36.9 Å³ for each added cation with its oxygen, so this thickness mostly repeats an input.\nGap of the whole slab: 5.00 ± 0.04 eV, against 5.09 in the blank. It is r²SCAN's mean of 3.99 eV, plus the 1.01 eV that HSE06 adds in 4 of the cells.\nIn r²SCAN the highest filled state lies 95% on O, with 21% in the two unmelted outer layers. In r²SCAN the lowest empty state lies 47% on O, 43% on Hf, 6% on Ho, with 61% in the two unmelted outer layers. A state's shares are as our DFT code divides it among the atoms, and another division would give other shares.\nEnergy to take in a cation from Ho₂O₃ (space group 206, relaxed in r²SCAN in VASP): −0.03 ± 0.03 eV. It includes what the fast quench leaves in the glass.\nThe learned potential is poor for open 4f shells, so it melted Y in place of Ho, and only the DFT relaxation tells the two apart. There Ho is trivalent, with its 4f electrons held in the core, so their levels are left out of the gap.\nr²SCAN's root mean square force on the melted atoms was 0.20 eV/Å before it relaxed them. The largest force left in a cell has a median of 0.10 eV/Å, and is at most 2.15.", "notes_on_the_results": {"known_limit": "Where our DFT code holds a lanthanide's 4f shell in the core, it uses pslibrary's PAW files with an added f projector. That projector was set by agreement with VASP, so a repeat in VASP isn't wholly independent. "}, "run_times": ["melt and quench of 2 cells with the learned potential PET-MAD, 64 runs (164 atoms): 2,412 to 5,199 s each on 4 vCPUs (AMD EPYC, Intel Xeon).", "r²SCAN relaxation in our DFT code, 128 runs (164 atoms): 117 to 1,041 s each on 16 vCPUs (AMD EPYC, Intel Xeon).", "HSE06 single point in our DFT code, 4 runs (164 atoms): 493 to 879 s each on 16 vCPUs (AMD EPYC, Intel Xeon)."]}